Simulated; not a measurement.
{"material": "Cd(0001) on WSi₂(110) (molybdenum disilicide structure)", "family": "metal films on silicides and a germanide", "design": {"metal": "Cd(0001)", "substrate": "WSi2(110)"}, "interface": "Cd(0001) on WSi₂(110) (molybdenum disilicide structure)", "metal_structure": "hcp", "model": "A clean film on a clean face, at 0 K. It is strained to a common cell with at least six of its atoms to a layer, and never to a smaller one or a multiple of that, even where the two lattices match, so it usually meets the face at many different sites. The work of adhesion is the work to part them, or twice the metal's surface energy if that is less. The contact angle follows from it by the Young–Dupré equation.", "method": "r²SCAN+rVV10 with PAW at 450 eV, in the DFT code. The learned potential PET-MAD searched for the face's reconstruction and the film's placing, and DFT relaxed the lowest that it found, with the ceramic's lower half held and the film's outer layers rigid. There is no dipole correction. Each material's crystal and surface energy, and an insulator's band edges, were calculated once beforehand, and aren't among this design's timed runs.", "check_against_measurements": {"summary": "No measurement of wetting was found for these crystals, so the values are unchecked. On insulating oxides and halides, the same method's changes were 0.73 J/m² off, against 0.84 for predicting none.", "properties": {}}, "work_of_adhesion_J_per_m2": 0.92, "work_to_part_J_per_m2": 1.42, "work_to_part_before_sides_relax_J_per_m2": 1.54, "work_to_part_by_PET_MAD_J_per_m2": 1.33, "given_back_as_sides_relax_J_per_m2": {"film": 0.04, "ceramic": 0.08}, "contact_angle_degrees": 0, "metal_surface_energy_J_per_m2": 0.46, "ceramic_surface_energy_mean_of_both_faces_J_per_m2": 2.69, "first_layer_above_highest_ceramic_atom_angstrom": 2.59, "first_layer_to_nearest_ceramic_atom": {"Cd–W": {"least_angstrom": 2.94, "mean_angstrom": 3.09, "film_atoms": 7, "film_atoms_near_the_least": 7, "near_means_within_angstrom": 0.35}, "Cd–Si": {"least_angstrom": 2.75, "mean_angstrom": 2.93, "film_atoms": 7, "film_atoms_near_the_least": 6, "near_means_within_angstrom": 0.35}}, "in_the_top_angstrom_of_a_cell_of_the_bare_face": "2 Si and 1 W", "area_angstrom2": 53.0, "film_principal_strains": [-0.0004, -0.0076], "angle_as_laid_between_film_shortest_in_plane_bond_and_face_shortest_repeat_degrees": 10.8, "k_mesh": [4, 4, 1], "crystals": ["WSi₂ is indexed in I4/mmm, with a = 3.205 Å, c = 7.796 Å, as DFT relaxed it. It started from the Crystallography Open Database's entry 1532195, which PET-MAD relaxed first."], "structure_relaxed_by_PET_MAD": {"cell_angstrom": [[6.739, 3.919, 0.0], [-0.049, 7.838, 0.0], [0.0, 0.0, 28.975]], "elements": ["W", "W", "W", "Si", "Si", "Si", "Si", "Si", "Si", "W", "W", "W", "Si", "Si", "Si", "Si", "Si", "Si", "W", "W", "W", "Si", "Si", "Si", "Si", "Si", "Si", "W", "W", "W", "Si", "Si", "Si", "Si", "Si", "Si", "Cd", "Cd", "Cd", "Cd", "Cd", "Cd", "Cd", "Cd", "Cd", "Cd", "Cd", "Cd", "Cd", "Cd", "Cd", "Cd", "Cd", "Cd", "Cd", "Cd", "Cd", "Cd", "Cd", "Cd", "Cd", "Cd", "Cd", "Cd"], "positions_angstrom": [[3.321, 9.796, 5.678], [5.6, 5.877, 5.678], [1.091, 5.877, 5.678], [5.602, 11.122, 5.501], [1.142, 3.285, 5.501], [3.372, 7.204, 5.501], [1.039, 8.469, 5.5], [3.318, 4.55, 5.5], [5.548, 8.469, 5.5], [0.0, 0.0, 7.82], [2.23, 3.919, 7.82], [4.46, 7.838, 7.82], [2.256, 1.312, 7.82], [4.486, 5.231, 7.82], [-0.023, 5.231, 7.82], [4.483, 2.607, 7.82], [6.713, 6.526, 7.82], [2.204, 6.526, 7.82], [3.373, 1.954, 10.054], [5.6, 5.88, 10.062], [1.088, 5.883, 10.055], [5.628, 3.27, 10.075], [1.119, 3.27, 10.07], [3.349, 7.191, 10.075], [1.114, 0.644, 10.073], [3.346, 4.566, 10.074], [5.574, 8.484, 10.082], [-0.048, 7.835, 12.307], [2.233, 3.915, 12.261], [4.462, 7.841, 12.322], [2.203, 9.148, 12.309], [4.48, 5.225, 12.327], [-0.015, 5.231, 12.33], [4.439, 10.446, 12.316], [6.72, 6.538, 12.31], [2.212, 6.522, 12.31], [4.115, 6.267, 15.009], [6.088, 8.353, 15.062], [5.123, 11.344, 14.978], [7.936, 10.632, 14.913], [7.112, 13.448, 14.936], [10.023, 12.991, 14.923], [9.006, 7.9, 15.224], [5.508, 12.959, 17.746], [7.463, 7.336, 17.902], [6.486, 10.153, 17.758], [9.385, 9.599, 17.856], [8.414, 12.378, 17.652], [4.562, 7.912, 17.936], [10.339, 14.616, 17.83], [4.263, 6.24, 20.689], [6.181, 8.479, 20.689], [5.198, 11.278, 20.689], [8.1, 10.718, 20.689], [7.116, 13.518, 20.689], [10.018, 12.958, 20.689], [9.083, 7.919, 20.689], [5.509, 12.958, 23.475], [7.476, 7.36, 23.475], [6.493, 10.159, 23.475], [9.395, 9.599, 23.475], [8.411, 12.398, 23.475], [4.574, 7.92, 23.475], [10.33, 14.637, 23.475]]}, "structure_relaxed_by_DFT": {"cell_angstrom": [[6.739, 3.919, 0.0], [-0.049, 7.838, 0.0], [0.0, 0.0, 28.975]], "elements": ["W", "W", "W", "Si", "Si", "Si", "Si", "Si", "Si", "W", "W", "W", "Si", "Si", "Si", "Si", "Si", "Si", "W", "W", "W", "Si", "Si", "Si", "Si", "Si", "Si", "W", "W", "W", "Si", "Si", "Si", "Si", "Si", "Si", "Cd", "Cd", "Cd", "Cd", "Cd", "Cd", "Cd", "Cd", "Cd", "Cd", "Cd", "Cd", "Cd", "Cd", "Cd", "Cd", "Cd", "Cd", "Cd", "Cd", "Cd", "Cd", "Cd", "Cd", "Cd", "Cd", "Cd", "Cd"], "positions_angstrom": [[3.321, 9.796, 5.678], [5.6, 5.877, 5.678], [1.091, 5.877, 5.678], [5.602, 11.122, 5.501], [1.142, 3.285, 5.501], [3.372, 7.204, 5.501], [1.039, 8.469, 5.5], [3.318, 4.55, 5.5], [5.548, 8.469, 5.5], [0.0, 0.0, 7.82], [2.23, 3.919, 7.82], [4.46, 7.838, 7.82], [2.256, 1.312, 7.82], [4.486, 5.231, 7.82], [-0.023, 5.231, 7.82], [4.483, 2.607, 7.82], [6.713, 6.526, 7.82], [2.204, 6.526, 7.82], [3.378, 1.948, 10.064], [5.599, 5.879, 10.079], [1.086, 5.89, 10.067], [5.617, 3.27, 10.122], [1.099, 3.259, 10.071], [3.344, 7.186, 10.114], [1.121, 0.653, 10.107], [3.364, 4.578, 10.074], [5.585, 8.489, 10.126], [-0.05, 7.834, 12.326], [2.231, 3.917, 12.181], [4.469, 7.849, 12.341], [2.211, 9.177, 12.349], [4.467, 5.218, 12.397], [-0.007, 5.226, 12.384], [4.43, 10.457, 12.383], [6.729, 6.54, 12.376], [2.206, 6.5, 12.361], [4.124, 6.265, 14.982], [6.1, 8.353, 15.033], [5.132, 11.343, 14.985], [7.945, 10.634, 14.912], [7.127, 13.444, 14.945], [10.03, 12.996, 14.901], [9.013, 7.902, 15.121], [5.484, 12.957, 17.624], [7.444, 7.326, 17.718], [6.463, 10.14, 17.648], [9.359, 9.591, 17.675], [8.396, 12.369, 17.594], [4.541, 7.897, 17.8], [10.316, 14.6, 17.646], [4.235, 6.225, 20.407], [6.153, 8.465, 20.407], [5.17, 11.264, 20.407], [8.072, 10.704, 20.407], [7.088, 13.503, 20.407], [9.99, 12.943, 20.407], [9.056, 7.905, 20.407], [5.482, 12.943, 23.192], [7.449, 7.345, 23.192], [6.465, 10.144, 23.192], [9.367, 9.584, 23.192], [8.384, 12.383, 23.192], [4.547, 7.905, 23.192], [10.302, 14.623, 23.192]]}, "work_of_adhesion_is_capped": "The calculated work to part is larger than the metal's own work of cohesion, so the work of adhesion is the latter. The work to part is the interface's, and a margin of under about 0.1 J/m² doesn't settle which would break first.", "run_times": ["search of a film's placings with PET-MAD (64 atoms): 47 s on 16 vCPUs (AMD EPYC).", "r²SCAN+rVV10 relaxation of a slab, 5 runs (28 to 64 atoms): 37 to 321 s each on 16 vCPUs (AMD EPYC)."]}